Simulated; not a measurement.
{"material": "Pd(001) on Si-ended W₅Si₃(110) (W₅Si₃ structure)", "family": "metal films on ceramics with which they would react", "design": {"metal": "Pd(001)", "substrate": "W5Si3(110):Si"}, "interface": "Pd(001) on Si-ended W₅Si₃(110) (W₅Si₃ structure)", "metal_structure": "fcc", "model": "A clean film on a clean face, at 0 K. It is strained to a common cell with at least six of its atoms to a layer, and never to a smaller one or a multiple of that, even where the two lattices match, so it usually meets the face at many different sites. The work of adhesion is the work to part them, or twice the metal's surface energy if that is less. The contact angle follows from it by the Young–Dupré equation.", "method": "r²SCAN+rVV10 with PAW at 450 eV, in the DFT code. The learned potential PET-MAD searched for the face's reconstruction and the film's placing, and DFT relaxed the lowest that it found, with the ceramic's lower half held and the film's outer layers rigid. There is no dipole correction. Each material's crystal and surface energy, and an insulator's band edges, were calculated once beforehand, and aren't among this design's timed runs.", "check_against_measurements": {"summary": "This method failed its check. On 45 pairs that would react, changes in the work of adhesion were 1.3 J/m² from those of liquid drops, mostly read at second hand, where 0.45 was allowed and predicting none gives 0.94. Under half of the large changes had the right sign. The drops' works were divided by 0.78, for temperature. A real drop lies on the products of its reaction, while this film lies on the unreacted crystal. The angle was not scored, and the height and any barrier are unchecked.", "properties": {}}, "warnings": ["This face's ending names its highest atoms, or an ionic crystal's highest cation, which needn't make up its whole outer plane."], "work_of_adhesion_J_per_m2": 4.2, "work_to_part_J_per_m2": 4.2, "work_to_part_before_sides_relax_J_per_m2": 4.9, "work_to_part_by_PET_MAD_J_per_m2": 3.35, "given_back_as_sides_relax_J_per_m2": {"film": 0.61, "ceramic": 0.09}, "contact_angle_degrees": 1, "metal_surface_energy_J_per_m2": 2.1, "ceramic_surface_energy_mean_of_both_faces_J_per_m2": 2.75, "first_layer_above_highest_ceramic_atom_angstrom": 1.29, "first_layer_to_nearest_ceramic_atom": {"Pd–W": {"least_angstrom": 2.57, "mean_angstrom": 3.0, "film_atoms": 13, "film_atoms_near_the_least": 7, "near_means_within_angstrom": 0.35}, "Pd–Si": {"least_angstrom": 2.21, "mean_angstrom": 2.38, "film_atoms": 13, "film_atoms_near_the_least": 12, "near_means_within_angstrom": 0.35}}, "in_the_top_angstrom_of_a_cell_of_the_bare_face": "3 Si", "area_angstrom2": 100.4, "film_principal_strains": [0.0542, -0.0324], "angle_as_laid_between_film_shortest_in_plane_bond_and_face_shortest_repeat_degrees": 10.4, "k_mesh": [3, 3, 1], "crystals": ["W₅Si₃ is indexed in I4/mcm, with a = 9.601 Å, c = 4.930 Å, as DFT relaxed it. It started from the Materials Project's entry mp-31219, which PET-MAD relaxed first."], "structure_relaxed_by_PET_MAD": {"cell_angstrom": [[-8.905, -4.634, 0.0], [3.857, -9.269, 0.0], [0.0, 0.0, 31.169]], "elements": ["W", "W", "W", "W", "W", "W", "Si", "Si", "Si", "W", "W", "W", "W", "W", "W", "Si", "Si", "Si", "Si", "Si", "Si", "W", "W", "W", "W", "W", "W", "W", "W", "W", "W", "W", "W", "Si", "Si", "Si", "W", "W", "W", "W", "W", "W", "Si", "Si", "Si", "Si", "Si", "Si", "W", "W", "W", "W", "W", "W", "Si", "Si", "Si", "W", "W", "W", "W", "W", "W", "Si", "Si", "Si", "Si", "Si", "Si", "W", "W", "W", "W", "W", "W", "W", "W", "W", "W", "W", "W", "Si", "Si", "Si", "W", "W", "W", "W", "W", "W", "Si", "Si", "Si", "Si", "Si", "Si", "Pd", "Pd", "Pd", "Pd", "Pd", "Pd", "Pd", "Pd", "Pd", "Pd", "Pd", "Pd", "Pd", "Pd", "Pd", "Pd", "Pd", "Pd", "Pd", "Pd", "Pd", "Pd", "Pd", "Pd", "Pd", "Pd", "Pd", "Pd", "Pd", "Pd", "Pd", "Pd", "Pd", "Pd", "Pd", "Pd", "Pd", "Pd", "Pd", "Pd", "Pd", "Pd", "Pd", "Pd", "Pd", "Pd", "Pd", "Pd", "Pd", "Pd", "Pd", "Pd"], "positions_angstrom": [[-6.928, -5.353, 5.769], [-1.389, -9.987, 5.769], [0.294, -5.353, 5.769], [-4.504, -6.233, 5.77], [-2.821, -1.599, 5.77], [-6.187, -10.868, 5.77], [-6.556, -8.111, 5.5], [-4.874, -3.477, 5.5], [0.666, -8.111, 5.5], [-4.29, -8.934, 6.568], [-2.607, -4.3, 6.568], [2.932, -8.934, 6.568], [0.084, -2.654, 6.569], [-3.282, -11.923, 6.569], [-1.599, -7.289, 6.569], [-7.876, -5.01, 7.984], [-2.336, -9.644, 7.984], [-0.653, -5.01, 7.984], [-3.552, -6.577, 7.984], [-1.869, -1.943, 7.984], [-5.235, -11.211, 7.984], [-6.137, -6.959, 7.965], [-4.454, -2.325, 7.965], [1.085, -6.959, 7.965], [-6.973, -9.26, 7.967], [-5.29, -4.625, 7.967], [0.249, -9.26, 7.967], [0.112, -2.663, 9.3], [-3.254, -11.932, 9.3], [-1.571, -7.298, 9.3], [-4.318, -8.922, 9.299], [-2.635, -4.288, 9.299], [2.904, -8.922, 9.299], [-6.556, -8.109, 10.248], [-4.873, -3.475, 10.248], [0.667, -8.109, 10.248], [-4.427, -6.26, 10.334], [-2.744, -1.626, 10.334], [-6.11, -10.895, 10.334], [-7.002, -5.326, 10.335], [-1.463, -9.96, 10.335], [0.22, -5.326, 10.335], [-2.104, -5.793, 11.352], [-0.421, -1.159, 11.352], [-3.786, -10.427, 11.352], [-2.945, -8.11, 11.352], [-1.262, -3.476, 11.352], [-4.628, -12.744, 11.352], [1.073, -3.011, 12.354], [-2.294, -12.274, 12.366], [-0.617, -7.651, 12.387], [-5.272, -8.576, 12.379], [-3.591, -3.943, 12.357], [1.944, -8.568, 12.369], [-5.715, -5.806, 12.473], [-0.174, -10.407, 12.479], [1.502, -5.811, 12.482], [-3.468, -6.627, 13.402], [-1.784, -1.963, 13.367], [-5.145, -11.236, 13.38], [-7.959, -4.961, 13.372], [-2.422, -9.613, 13.405], [-0.742, -4.99, 13.379], [0.186, -2.709, 14.711], [-3.154, -11.942, 14.765], [-1.508, -7.344, 14.797], [-4.39, -8.889, 14.788], [-2.709, -4.282, 14.718], [2.811, -8.874, 14.754], [1.922, -4.64, 14.768], [-5.28, -4.643, 14.752], [0.237, -9.272, 14.817], [-6.138, -6.944, 14.784], [-0.576, -11.584, 14.757], [1.067, -6.94, 14.816], [-7.902, -4.977, 16.074], [-2.374, -9.626, 16.21], [-0.725, -4.998, 16.125], [-3.521, -6.647, 16.183], [-1.8, -1.934, 16.086], [-5.216, -11.2, 16.133], [-5.759, -5.779, 17.222], [-0.133, -10.493, 17.291], [1.477, -5.751, 17.311], [-5.355, -8.598, 17.134], [-3.552, -3.964, 17.009], [1.961, -8.518, 17.118], [1.017, -3.018, 17.029], [-2.191, -12.278, 17.096], [-0.647, -7.676, 17.166], [-3.086, -8.157, 18.317], [-1.3, -3.358, 18.177], [-4.508, -12.776, 18.054], [-2.045, -5.759, 18.208], [-0.393, -1.079, 18.104], [-3.865, -10.525, 18.163], [-13.2, -10.731, 19.12], [-7.412, -8.92, 19.388], [-4.745, -9.216, 19.775], [-10.564, -11.98, 19.904], [-7.94, -11.552, 19.323], [-5.671, -12.862, 19.952], [-2.783, -12.798, 19.71], [-10.786, -14.753, 19.309], [-8.153, -14.248, 19.341], [-5.984, -15.721, 20.123], [-7.09, -6.203, 19.312], [-8.909, -17.011, 19.453], [-10.246, -9.197, 20.095], [-5.51, -5.221, 21.591], [-8.584, -7.942, 21.843], [-5.971, -7.927, 21.696], [-11.869, -10.395, 21.805], [-9.076, -10.795, 21.839], [-6.476, -10.76, 21.579], [-3.903, -11.316, 21.699], [-12.212, -13.157, 21.83], [-9.601, -13.644, 21.738], [-7.028, -13.899, 21.897], [-4.282, -14.282, 21.782], [-10.181, -16.337, 21.755], [-7.581, -16.79, 21.884], [-13.37, -11.587, 23.723], [-7.593, -9.448, 23.723], [-4.945, -9.804, 23.723], [-10.722, -11.943, 23.723], [-8.073, -12.3, 23.723], [-5.425, -12.656, 23.723], [-2.776, -13.012, 23.723], [-11.202, -14.795, 23.723], [-8.553, -15.152, 23.723], [-5.905, -15.508, 23.723], [-7.113, -6.596, 23.723], [-9.033, -18.003, 23.723], [-10.242, -9.091, 23.723], [-5.549, -5.348, 25.669], [-8.677, -7.844, 25.669], [-6.029, -8.2, 25.669], [-11.806, -10.339, 25.669], [-9.157, -10.695, 25.669], [-6.509, -11.052, 25.669], [-3.86, -11.408, 25.669], [-12.286, -13.191, 25.669], [-9.637, -13.547, 25.669], [-6.989, -13.904, 25.669], [-4.34, -14.26, 25.669], [-10.117, -16.399, 25.669], [-7.469, -16.756, 25.669]]}, "structure_relaxed_by_DFT": {"cell_angstrom": [[-8.905, -4.634, 0.0], [3.857, -9.269, 0.0], [0.0, 0.0, 31.169]], "elements": ["W", "W", "W", "W", "W", "W", "Si", "Si", "Si", "W", "W", "W", "W", "W", "W", "Si", "Si", "Si", "Si", "Si", "Si", "W", "W", "W", "W", "W", "W", "W", "W", "W", "W", "W", "W", "Si", "Si", "Si", "W", "W", "W", "W", "W", "W", "Si", "Si", "Si", "Si", "Si", "Si", "W", "W", "W", "W", "W", "W", "Si", "Si", "Si", "W", "W", "W", "W", "W", "W", "Si", "Si", "Si", "Si", "Si", "Si", "W", "W", "W", "W", "W", "W", "W", "W", "W", "W", "W", "W", "Si", "Si", "Si", "W", "W", "W", "W", "W", "W", "Si", "Si", "Si", "Si", "Si", "Si", "Pd", "Pd", "Pd", "Pd", "Pd", "Pd", "Pd", "Pd", "Pd", "Pd", "Pd", "Pd", "Pd", "Pd", "Pd", "Pd", "Pd", "Pd", "Pd", "Pd", "Pd", "Pd", "Pd", "Pd", "Pd", "Pd", "Pd", "Pd", "Pd", "Pd", "Pd", "Pd", "Pd", "Pd", "Pd", "Pd", "Pd", "Pd", "Pd", "Pd", "Pd", "Pd", "Pd", "Pd", "Pd", "Pd", "Pd", "Pd", "Pd", "Pd", "Pd", "Pd"], "positions_angstrom": [[-6.928, -5.353, 5.769], [-1.389, -9.987, 5.769], [0.294, -5.353, 5.769], [-4.504, -6.233, 5.77], [-2.821, -1.599, 5.77], [-6.187, -10.868, 5.77], [-6.556, -8.111, 5.5], [-4.874, -3.477, 5.5], [0.666, -8.111, 5.5], [-4.29, -8.934, 6.568], [-2.607, -4.3, 6.568], [2.932, -8.934, 6.568], [0.084, -2.654, 6.569], [-3.282, -11.923, 6.569], [-1.599, -7.289, 6.569], [-7.876, -5.01, 7.984], [-2.336, -9.644, 7.984], [-0.653, -5.01, 7.984], [-3.552, -6.577, 7.984], [-1.869, -1.943, 7.984], [-5.235, -11.211, 7.984], [-6.137, -6.959, 7.965], [-4.454, -2.325, 7.965], [1.085, -6.959, 7.965], [-6.973, -9.26, 7.967], [-5.29, -4.625, 7.967], [0.249, -9.26, 7.967], [0.112, -2.663, 9.3], [-3.254, -11.932, 9.3], [-1.571, -7.298, 9.3], [-4.318, -8.922, 9.299], [-2.635, -4.288, 9.299], [2.904, -8.922, 9.299], [-6.556, -8.109, 10.248], [-4.873, -3.475, 10.248], [0.667, -8.109, 10.248], [-4.427, -6.26, 10.334], [-2.744, -1.626, 10.334], [-6.11, -10.895, 10.334], [-7.002, -5.326, 10.335], [-1.463, -9.96, 10.335], [0.22, -5.326, 10.335], [-2.104, -5.793, 11.352], [-0.421, -1.159, 11.352], [-3.786, -10.427, 11.352], [-2.945, -8.11, 11.352], [-1.262, -3.476, 11.352], [-4.628, -12.744, 11.352], [1.068, -3.01, 12.361], [-2.298, -12.274, 12.366], [-0.623, -7.648, 12.381], [-5.274, -8.579, 12.374], [-3.591, -3.946, 12.354], [1.942, -8.57, 12.376], [-5.721, -5.803, 12.467], [-0.172, -10.402, 12.474], [1.504, -5.804, 12.475], [-3.481, -6.618, 13.377], [-1.796, -1.967, 13.361], [-5.153, -11.235, 13.372], [-7.966, -4.968, 13.359], [-2.419, -9.614, 13.384], [-0.734, -4.991, 13.369], [0.165, -2.704, 14.702], [-3.167, -11.939, 14.739], [-1.521, -7.336, 14.773], [-4.382, -8.873, 14.77], [-2.71, -4.288, 14.703], [2.819, -8.88, 14.734], [1.916, -4.644, 14.768], [-5.292, -4.648, 14.741], [0.234, -9.273, 14.8], [-6.144, -6.944, 14.763], [-0.576, -11.582, 14.746], [1.067, -6.934, 14.796], [-7.891, -4.991, 16.058], [-2.38, -9.639, 16.178], [-0.716, -4.989, 16.117], [-3.516, -6.633, 16.166], [-1.833, -1.921, 16.083], [-5.23, -11.196, 16.099], [-5.74, -5.801, 17.227], [-0.19, -10.492, 17.273], [1.491, -5.748, 17.303], [-5.356, -8.598, 17.104], [-3.567, -3.953, 16.994], [1.938, -8.503, 17.076], [1.032, -3.018, 17.004], [-2.204, -12.298, 17.043], [-0.641, -7.659, 17.117], [-3.07, -8.181, 18.267], [-1.304, -3.359, 18.131], [-4.509, -12.768, 18.002], [-2.075, -5.766, 18.174], [-0.392, -1.063, 18.06], [-3.83, -10.538, 18.122], [-13.206, -10.814, 19.115], [-7.407, -8.911, 19.337], [-4.757, -9.268, 19.725], [-10.566, -11.98, 19.86], [-7.956, -11.584, 19.274], [-5.685, -12.88, 19.875], [-2.782, -12.777, 19.665], [-10.766, -14.783, 19.311], [-8.12, -14.32, 19.265], [-5.961, -15.728, 20.07], [-7.102, -6.171, 19.28], [-8.885, -17.136, 19.445], [-10.209, -9.194, 20.045], [-5.506, -5.224, 21.526], [-8.555, -7.934, 21.778], [-5.952, -7.938, 21.622], [-11.871, -10.372, 21.731], [-9.063, -10.781, 21.776], [-6.458, -10.794, 21.518], [-3.889, -11.315, 21.655], [-12.204, -13.15, 21.76], [-9.584, -13.63, 21.669], [-7.014, -13.904, 21.838], [-4.267, -14.263, 21.72], [-10.158, -16.336, 21.699], [-7.556, -16.772, 21.826], [-13.355, -11.581, 23.642], [-7.578, -9.442, 23.642], [-4.93, -9.799, 23.642], [-10.706, -11.938, 23.642], [-8.058, -12.294, 23.642], [-5.41, -12.651, 23.642], [-2.761, -13.007, 23.642], [-11.187, -14.79, 23.642], [-8.538, -15.146, 23.642], [-5.89, -15.502, 23.642], [-7.098, -6.59, 23.642], [-9.018, -17.998, 23.642], [-10.226, -9.086, 23.642], [-5.534, -5.343, 25.588], [-8.662, -7.838, 25.588], [-6.014, -8.195, 25.588], [-11.791, -10.334, 25.588], [-9.142, -10.69, 25.588], [-6.494, -11.046, 25.588], [-3.846, -11.403, 25.588], [-12.271, -13.185, 25.588], [-9.622, -13.542, 25.588], [-6.974, -13.898, 25.588], [-4.326, -14.255, 25.588], [-10.102, -16.394, 25.588], [-7.454, -16.75, 25.588]]}, "notes_on_the_results": {"warnings": ["By PET-MAD's energies of known phases, these two would react, by 0.34 eV an atom. This is their contact before any new phase has grown."]}, "run_times": ["search of a film's placings with PET-MAD (148 atoms): 133 s on 16 vCPUs (Intel Xeon).", "r²SCAN+rVV10 relaxation of a slab, 5 runs (52 to 148 atoms): 77 to 2,277 s each on 16 vCPUs (Intel Xeon)."]}